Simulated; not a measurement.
{"material": "amorphous SiO₂/largely crystalline HfO₂ with an oxide layer of 75% B and 25% In", "family": "dipole layers between amorphous silica and largely crystalline hafnia", "design": {"dopant": "B", "codopant": "In", "share": 25}, "added_cations_1e14_per_cm2": {"B": 5.44, "In": 1.81}, "method": "Learned potentials made this structure. NEP89 quenched the two films, and PET-MAD relaxed them, and then, with every mass set to 25 u, melted the middle of the stack at 5000 K, held it at 3200 K for 4.5 ps, cooled it to 1400 K in 9 ps and then to 100 K, and relaxed it. r²SCAN at 500 eV (PAW, Γ point, dipole correction) then relaxed it for up to 12 steps, towards 0.12 eV/Å. Atoms tagged 0 stayed where the potentials put them, and those tagged 2 moved as one body. The undoped stacks' and crystalline oxides' values were calculated beforehand in the DFT code, with the same PAW files. A threshold shift is the vacuum step of a blank, which is the same stack with a layer of HfO₂, less this stack's.", "check_against_measurements": "This method missed its check: for six elements, differences between mean shifts were 0.32 V off, where 0.25 was allowed and predicting no change gives 0.44. That supports a large change's direction, and not its size. The other quantities are unchecked. No measured shift was compared for B. No measured shift was compared for In.", "limits": "There is no silicon channel, gate metal or fixed charge, and the layer was put at the interface by hand. The potentials have no explicit long-range electrostatics. PET-MAD's energies favour large dipoles more than r²SCAN's do, so it probably exaggerates differences between layers. The slab's free faces can set its gap. The melt's height is fixed by an assumed volume for each oxide, which the added thickness mostly repeats.", "note": "This is one small glass. Its step scatters from glass to glass by 0.6 to 1.2 V, depending on the layer, so only the mean of many is a prediction. A state's shares are as the DFT code divides it among the atoms, and another division would give other shares.", "zero_of_the_shifts": "The blank only adds HfO₂ to HfO₂, which should shift nothing, yet its vacuum step lies 0.26 ± 0.05 V from that of the stack with no layer, for an unknown cause. So the zero of these shifts is unsure by about that much, and those from the blank were mostly more negative than the measured ones. This layer's mean shift is negative from the blank and positive from the stack with no layer, so the calculation doesn't show which way it moves a threshold.", "threshold_shift_of_all_cells_V": {"mean": -0.153, "standard_error": 0.076, "cells": 126, "mean_from_the_stack_with_no_layer": 0.111}, "r2SCAN": {"vacuum_step_hafnia_less_silica_eV": -1.555, "slab_gap_eV": 3.105, "highest_filled_state_shares": {"O": 0.96, "Si": 0.01, "Hf": 0.02, "B": 0.01, "In": 0.0}, "lowest_empty_state_shares": {"O": 0.45, "Si": 0.0, "Hf": 0.05, "B": 0.02, "In": 0.47}, "threshold_shift_V": 0.172, "largest_force_left_eV_per_angstrom": 0.111, "dopants": {"B": {"effective_coordination_number": 2.99, "oxygen_bond_angstrom": 1.373, "share_of_its_oxygens_on_Si": 0.38, "share_of_its_oxygens_on_Hf": 0.31}, "In": {"effective_coordination_number": 4.23, "oxygen_bond_angstrom": 2.124, "share_of_its_oxygens_on_Si": 0.14, "share_of_its_oxygens_on_Hf": 0.43}}, "Si_O_Si_bridges": 44, "oxygens_on_one_Si": 8, "O_O_bonds": 0}, "structure_from_the_learned_potentials": {"cell_angstrom": [10.5, 10.5, 29.0], "elements": "O O O O O O O O Si O Si O O O Si O Si O O Si O Si O O Si Si Si O O O Si O O O Si O Si O O O Si O O O O O O O O Si Si Si Si O Si O O O O Si O O Si O Si O Si O O O Si Si Hf O O Hf Hf O O O O Hf O O O O O Hf O Hf O O O O Hf O O Hf O Hf O Hf O O O O O O Hf O O O O Hf Hf Hf O Hf O O Hf O O O Hf O Hf O O O Hf Hf O O Hf O Hf O O O Hf O Hf O B In O B B B O O O O O B O B O O O O In O", "tags": "00101010110110110010100000011110010101010110100010100010111100111010101121212222121221211112112121121212221122221211212211212212212211211112121111111111111111111111", "positions_angstrom": [[5.346, 7.885, 5.645], [6.791, 5.822, 6.046], [6.672, 8.726, 9.646], [0.037, 2.566, 6.861], [4.479, 5.711, 14.292], [3.437, 4.273, 8.28], [8.536, 5.592, 12.14], [1.665, 0.792, 5.893], [3.823, 8.69, 11.583], [6.16, 0.751, 10.294], [1.586, 2.216, 6.655], [7.231, 4.802, 10.027], [0.32, 9.321, 10.505], [2.336, 8.826, 7.391], [7.242, 10.302, 9.564], [1.846, 3.408, 10.216], [7.77, 0.373, 6.494], [4.191, 5.452, 6.021], [7.182, 3.377, 12.295], [1.474, 7.513, 7.868], [4.99, 1.966, 12.376], [8.383, 5.905, 6.315], [7.542, 0.557, 8.089], [5.347, 9.317, 7.841], [9.937, 8.491, 6.105], [5.214, 8.133, 8.956], [2.143, 9.734, 6.03], [0.184, 4.065, 12.116], [4.63, 7.956, 12.782], [4.172, 8.013, 10.141], [10.035, 0.093, 11.153], [5.153, 6.782, 8.04], [8.458, 3.424, 8.18], [1.874, 2.247, 12.694], [2.932, 2.97, 9.095], [4.009, 10.286, 11.428], [5.375, 6.476, 6.443], [6.818, 7.143, 13.932], [8.534, 5.994, 7.94], [2.277, 8.338, 11.85], [9.028, 3.075, 6.682], [6.969, 1.36, 14.022], [9.859, 5.018, 9.905], [8.937, 9.77, 6.194], [0.267, 6.787, 11.63], [9.098, 7.178, 5.568], [3.725, 9.862, 5.589], [1.899, 6.135, 7.088], [8.556, 10.428, 10.526], [8.52, 4.809, 9.05], [5.433, 6.63, 13.297], [2.922, 4.879, 6.849], [5.168, 9.394, 6.213], [10.449, 7.977, 7.559], [7.193, 8.097, 15.2], [0.84, 8.941, 5.326], [5.84, 5.681, 12.043], [0.076, 1.594, 10.817], [10.304, 0.001, 12.772], [0.998, 2.796, 11.464], [6.382, 10.398, 5.78], [2.355, 1.893, 8.041], [1.082, 7.935, 10.84], [4.05, 2.137, 9.925], [6.192, 2.554, 13.277], [8.192, 1.866, 5.985], [4.779, 1.162, 10.989], [2.261, 3.598, 6.057], [1.61, 7.291, 9.451], [8.988, 4.465, 5.83], [9.997, 5.384, 11.482], [7.174, 4.863, 11.648], [3.955, 2.452, 23.249], [9.311, 7.675, 19.803], [2.666, 4.205, 23.619], [5.618, 7.587, 18.157], [1.289, 4.204, 22.149], [0.167, 9.454, 21.853], [7.947, 5.947, 21.658], [7.941, 9.449, 21.658], [1.588, 5.924, 18.075], [3.952, 9.452, 23.25], [3.583, 3.844, 15.533], [5.42, 5.953, 21.851], [5.106, 7.702, 23.67], [6.789, 4.187, 20.035], [2.693, 9.452, 21.666], [5.547, 4.254, 18.402], [9.614, 5.939, 17.999], [0.318, 4.291, 18.342], [1.505, 10.224, 14.406], [7.911, 7.701, 23.611], [6.783, 0.739, 19.971], [1.59, 9.621, 17.983], [1.288, 7.705, 22.151], [6.841, 5.835, 18.076], [2.66, 0.702, 23.621], [2.965, 9.479, 19.508], [1.568, 7.772, 19.918], [3.957, 5.952, 23.247], [9.289, 0.806, 19.774], [6.54, 4.204, 22.144], [4.103, 9.476, 17.535], [10.352, 7.705, 23.674], [5.108, 4.203, 23.672], [2.663, 7.705, 23.622], [8.7, 7.729, 15.736], [1.55, 4.242, 20.011], [9.2, 9.452, 23.242], [2.697, 5.956, 21.666], [0.17, 2.454, 21.853], [5.416, 9.454, 21.854], [4.357, 5.901, 17.984], [9.202, 2.453, 23.243], [5.63, 0.648, 18.037], [0.213, 0.663, 18.382], [5.103, 0.704, 23.674], [2.878, 2.449, 19.557], [7.91, 0.705, 23.607], [10.35, 0.703, 23.671], [0.23, 7.655, 18.27], [5.889, 0.696, 16.047], [7.913, 4.206, 23.62], [6.808, 7.645, 19.951], [6.533, 0.704, 22.142], [7.944, 2.461, 21.659], [8.16, 9.431, 19.569], [0.172, 5.955, 21.858], [10.354, 4.202, 23.673], [1.558, 0.669, 20.028], [1.287, 0.704, 22.149], [9.202, 5.951, 23.245], [1.444, 2.462, 18.178], [6.71, 9.464, 18.167], [6.536, 7.704, 22.141], [4.09, 7.806, 19.617], [2.968, 5.996, 19.511], [4.072, 4.124, 19.77], [9.592, 9.456, 18.107], [2.695, 2.45, 21.667], [8.226, 5.947, 19.547], [5.417, 2.454, 21.853], [8.083, 2.455, 19.551], [9.337, 4.131, 19.737], [3.603, 2.675, 16.3], [1.3, 2.005, 14.584], [5.602, 3.605, 14.367], [6.659, 0.395, 14.975], [0.352, 9.73, 13.775], [4.547, 4.405, 14.702], [6.663, 2.496, 18.084], [0.534, 7.949, 16.235], [2.945, 1.556, 15.842], [0.139, 3.378, 15.83], [7.196, 9.657, 14.743], [9.988, 8.08, 15.389], [10.487, 1.054, 16.244], [10.099, 2.344, 16.512], [4.07, 0.763, 19.438], [9.44, 2.545, 17.73], [4.174, 2.695, 17.556], [10.182, 8.618, 14.131], [2.57, 9.854, 16.15], [6.033, 7.757, 16.242]]}, "structure_after_r2SCAN": {"cell_angstrom": [10.5, 10.5, 29.0], "elements": "O O O O O O O O Si O Si O O O Si O Si O O Si O Si O O Si Si Si O O O Si O O O Si O Si O O O Si O O O O O O O O Si Si Si Si O Si O O O O Si O O Si O Si O Si O O O Si Si Hf O O Hf Hf O O O O Hf O O O O O Hf O Hf O O O O Hf O O Hf O Hf O Hf O O O O O O Hf O O O O Hf Hf Hf O Hf O O Hf O O O Hf O Hf O O O Hf Hf O O Hf O Hf O O O Hf O Hf O B In O B B B O O O O O B O B O O O O In O", "tags": "00101010110110110010100000011110010101010110100010100010111100111010101121212222121221211112112121121212221122221211212211212212212211211112121111111111111111111111", "positions_angstrom": [[5.346, 7.885, 5.645], [6.791, 5.822, 6.046], [6.666, 8.703, 9.644], [0.037, 2.566, 6.861], [4.378, 5.83, 14.168], [3.437, 4.273, 8.28], [8.502, 5.641, 12.115], [1.665, 0.792, 5.893], [3.764, 8.75, 11.531], [6.094, 0.712, 10.262], [1.586, 2.216, 6.655], [7.212, 4.832, 9.994], [0.283, 9.362, 10.533], [2.336, 8.826, 7.391], [7.203, 10.292, 9.541], [1.821, 3.439, 10.176], [7.77, 0.373, 6.494], [4.191, 5.452, 6.021], [7.112, 3.464, 12.259], [1.474, 7.513, 7.868], [4.995, 1.939, 12.387], [8.383, 5.905, 6.315], [7.542, 0.557, 8.089], [5.347, 9.317, 7.841], [9.937, 8.491, 6.105], [5.214, 8.133, 8.956], [2.143, 9.734, 6.03], [0.152, 4.082, 12.108], [4.627, 8.07, 12.711], [4.126, 8.071, 10.098], [9.974, 0.16, 11.101], [5.153, 6.782, 8.04], [8.458, 3.424, 8.18], [1.827, 2.253, 12.624], [2.932, 2.97, 9.095], [3.899, 10.346, 11.387], [5.375, 6.476, 6.443], [6.755, 7.217, 13.892], [8.534, 5.994, 7.94], [2.242, 8.354, 11.84], [9.028, 3.075, 6.682], [6.993, 1.561, 14.072], [9.847, 5.022, 9.913], [8.937, 9.77, 6.194], [0.236, 6.813, 11.63], [9.098, 7.178, 5.568], [3.725, 9.862, 5.589], [1.899, 6.135, 7.088], [8.505, 10.454, 10.494], [8.52, 4.809, 9.05], [5.384, 6.726, 13.216], [2.922, 4.879, 6.849], [5.168, 9.394, 6.213], [10.449, 7.977, 7.559], [7.025, 8.256, 15.116], [0.84, 8.941, 5.326], [5.812, 5.783, 11.968], [0.027, 1.647, 10.725], [10.142, 0.16, 12.727], [0.957, 2.826, 11.402], [6.382, 10.398, 5.78], [2.355, 1.893, 8.041], [1.038, 7.966, 10.838], [4.049, 2.187, 9.948], [6.143, 2.655, 13.26], [8.192, 1.866, 5.985], [4.749, 1.176, 10.986], [2.261, 3.598, 6.057], [1.576, 7.318, 9.457], [8.988, 4.465, 5.83], [9.97, 5.41, 11.484], [7.136, 4.939, 11.605], [3.717, 2.685, 23.093], [9.067, 7.894, 19.655], [2.428, 4.438, 23.463], [5.375, 7.825, 18.022], [1.051, 4.437, 21.993], [-0.071, 9.687, 21.697], [7.709, 6.18, 21.502], [7.704, 9.682, 21.502], [1.357, 6.137, 17.927], [3.714, 9.685, 23.094], [3.409, 3.982, 15.358], [5.182, 6.186, 21.695], [4.868, 7.935, 23.514], [6.548, 4.421, 19.873], [2.455, 9.685, 21.51], [5.308, 4.481, 18.24], [9.375, 6.155, 17.857], [0.078, 4.511, 18.182], [1.306, 10.342, 14.341], [7.673, 7.934, 23.455], [6.55, 0.97, 19.813], [1.391, 9.87, 17.83], [1.051, 7.938, 21.995], [6.601, 6.059, 17.92], [2.423, 0.935, 23.465], [2.735, 9.702, 19.375], [1.327, 8.002, 19.77], [3.719, 6.185, 23.091], [9.061, 1.048, 19.606], [6.302, 4.437, 21.988], [3.92, 9.65, 17.439], [10.114, 7.938, 23.518], [4.87, 4.436, 23.516], [2.425, 7.938, 23.466], [8.518, 7.937, 15.708], [1.315, 4.462, 19.852], [8.962, 9.685, 23.086], [2.459, 6.189, 21.51], [-0.068, 2.688, 21.697], [5.178, 9.687, 21.698], [4.114, 6.133, 17.84], [8.964, 2.686, 23.087], [5.413, 0.861, 17.911], [-0.011, 0.884, 18.218], [4.865, 0.936, 23.518], [2.64, 2.673, 19.404], [7.672, 0.938, 23.451], [10.112, 0.936, 23.515], [-0.004, 7.861, 18.137], [5.691, 0.826, 15.927], [7.675, 4.439, 23.464], [6.567, 7.869, 19.802], [6.295, 0.937, 21.986], [7.706, 2.694, 21.503], [7.946, 9.659, 19.42], [-0.066, 6.188, 21.702], [10.116, 4.435, 23.517], [1.317, 0.9, 19.872], [1.049, 0.937, 21.993], [8.964, 6.184, 23.089], [1.218, 2.686, 18.015], [6.509, 9.681, 18.028], [6.298, 7.937, 21.985], [3.851, 8.024, 19.493], [2.734, 6.214, 19.359], [3.84, 4.343, 19.61], [9.388, 9.677, 17.974], [2.457, 2.683, 21.511], [7.981, 6.167, 19.389], [5.179, 2.687, 21.697], [7.852, 2.689, 19.389], [9.103, 4.351, 19.588], [3.383, 2.834, 16.15], [1.05, 2.126, 14.462], [5.476, 3.718, 14.287], [6.546, 0.545, 14.911], [0.164, 9.856, 13.712], [4.412, 4.522, 14.572], [6.426, 2.722, 17.929], [0.357, 8.132, 16.129], [2.728, 1.713, 15.711], [-0.068, 3.592, 15.669], [7.028, 9.802, 14.618], [9.798, 8.247, 15.301], [10.223, 1.281, 16.082], [9.853, 2.582, 16.351], [3.834, 0.981, 19.294], [9.197, 2.788, 17.568], [3.936, 2.889, 17.41], [9.969, 8.743, 14.024], [2.427, 10.007, 16.024], [5.805, 7.972, 16.105]]}, "run_times": ["melt and quench of 2 cells with the learned potential PET-MAD, 64 runs (164 atoms): 2,029 to 5,369 s each on 4 vCPUs (AMD EPYC, Intel Xeon).", "r²SCAN relaxation, 127 runs (164 atoms): 110 to 740 s each on 16 vCPUs (AMD EPYC, Intel Xeon).", "HSE06 single point, 4 runs (164 atoms): 589 to 679 s each on 16 vCPUs (AMD EPYC)."]}